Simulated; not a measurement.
{"formula": "Ta2Si", "space_group": "I4/mcm", "property": "orbital make-up of the electronic states", "method": {"name": "r²SCAN, with Löwdin's projections of the states", "program": "our DFT code", "known_error": "In our tests on 61 crystals, our DFT code and VASP agreed within 0.05 eV on a centre and 1 point on a share nine times in ten, but another choice of orbitals often changes a share by 10 to 60% of itself, and typically moves a centre by 0.1 eV, or by 0.3 for an early metal's d and 0.7 for a metal's p."}, "notes": ["Our DFT code projects the states on free atoms' orbitals, made orthogonal by Löwdin's method, and our own script averages over energy, so counts and shares are approximate.", "A shell's centre is the mean energy of the middle 80% of its filled states, over all its element's atoms, and its marks are the means around their 10% and 90% points. Its count includes its share of the bonds, so a formally empty shell has one too.", "Energies are from the Fermi level, and states are counted down to −17 eV. A shell may have gaps between its marks, so its centre is a mean and needn't be a level. Weight in a distant band can pull a mark far out, and the centre too.", "Densities of states are of both spins, and are converged to about 5%, except beside narrow peaks and in dips. Those at the Fermi level are averaged over about 0.1 eV, so beside a steep edge they take in its tail.", "The rest of the states lies in shells that aren't named, such as most elements' outer s, or in no orbital, as between the atoms. Most metals' empty p shells aren't projected on, so their neighbours' counts and shares take in part of that weight.", "These states are calculated without spin–orbit coupling, which would split Ta 5d."], "values": {"filled_shells": {"Ta 5d": {"electrons_per_atom": 4.1, "centre_eV": -2.61, "lower_mark_eV": -6.0, "upper_mark_eV": -0.7}, "Si 3p": {"electrons_per_atom": 2.9, "centre_eV": -4.57, "lower_mark_eV": -8.3, "upper_mark_eV": -2.3}}, "states_at_the_fermi_level_per_eV_per_atom": 0.47, "mean_states_per_eV_per_atom_in_ranges_from_the_fermi_level": {"−1.5 to 0 eV": 0.46, "−0.3 to 0 eV": 0.49, "0 to 0.3 eV": 0.55, "0 to 1.5 eV": 0.57}, "shares_at_the_fermi_level_percent": {"Ta 5d": 85, "Si 3p": 4, "the rest": 11}, "states_at_the_fermi_level_per_eV_per_atom_of_its_element": {"Ta 5d": 0.6, "Si 3p": 0.053}}, "structure": {"cell": {"a": 6.169, "c": 5.048}, "sites": [["Ta", "8h", 0.1636, 0.6636, 0], ["Si", "4a", 0, 0, 0.25]], "relaxed_in": "r²SCAN", "starting_structure": "a calculated one from the Materials Project"}, "ground_state": {"method": "r²SCAN", "program": "our DFT code", "energy_above_hull_meV_per_atom": 0, "magnetic_order": "none"}, "notes_on_the_results": {"notes": ["Within 1.5 eV of the Fermi level the density of states, per eV and atom and averaged over about 0.1 eV, is highest (0.72) at +0.45 eV. Within 1.5 eV of the Fermi level it is lowest (0.31) at −1.15 eV.", "The remaining notes are on the crystal's structure and ground state.", "Spin–orbit coupling takes the ground state's density of states at the Fermi level from 0.47 to 0.37 per eV per atom."]}, "run_times": {"this_property": ["Our DFT code, r²SCAN single point with density of states (6 atoms, 9×9×9 k-mesh, 17×17×17 k-mesh for the density of states): 14 s on 16 vCPUs (AMD EPYC)."]}}